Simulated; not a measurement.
{"molecule": "WF3(NH2)", "what": "The cross section and rate for the ionisation of amidotrifluorotungsten by electrons, with its polarisability, in the gas", "formula": "H2F3NW", "ligands": {"NH2": "amido"}, "about": "Each species is calculated as one molecule in vacuum, in its lowest form found. Molecules are chosen to fill series, and some have never been made.", "series": ["The ions of MF3(NH2), in the gas", "The ions of WF3X, in the gas", "The ions of WFₙ(NH2), in the gas", "The ions of WF₄₋ₙ(NH2)ₙ, in the gas"], "method": {"structure": "The lowest form found of the neutral, a singlet, from starts that the learned potential OrbMol-v2 proposed. It was relaxed in ωB97X-D3(BJ), in PySCF.", "cross_section": "The binary-encounter-Bethe (BEB) model of Kim and Rudd (Phys. Rev. A 50, 3954), a formula with no fitted constant, on the binding and kinetic energies of Hartree–Fock orbitals from PySCF 2.15.1. Those are in def2-TZVP. The level with the largest share (99%) of the orbital that ωB97X-D3(BJ)'s ion lacks is moved to ωB97M-V's vertical ionisation energy, as is any that lies above that, and the others keep Hartree–Fock's energies, which are often too deep. The rates depend strongly on those levels, so they're rougher than the peak. It's the total over all the ions that a collision gives, but leaves out excitation followed by autoionisation. Orbitals of like energies are listed together. Atoms beyond Ne have that basis uncontracted, and SBKJC core potentials, after Huo and Kim (Chem. Phys. Lett. 319, 576). Ionisation from those cores is left out.", "on_G₀W₀'s_levels": "The same sum, on ωB97X-D3(BJ)'s orbitals in that basis, with their binding energies from PySCF's G₀W₀ (density-fitted, by analytic continuation), and with no level moved. Each estimates a band of the photoelectron spectrum, without spin–orbit coupling, though beyond about 20 eV a real band often breaks up into satellites. Levels that DFT puts deeper than 40 eV only keep DFT's energies, and are marked so. A level's make-up is Löwdin's, in the free atoms' orbitals.", "dipole_and_polarisability": "ωB97M-V without its VV10 term, in PySCF, with all electrons in x2c-TZVPPall and diffuse functions. The polarisability is the electronic part alone, from the dipole in small static fields."}, "checks_against_measurements": ["On 1 measured peak cross section of a transition metal's compound, BEB on Hartree–Fock's levels is off by 0.30 Å² (2.0%), but that is too few to judge. BEB on G₀W₀'s levels is off by 9.7%.", "The rates, and the cross sections away from the peak, aren't checked.", "On 23 measured first photoelectron bands of transition metals' compounds (mostly closed shells), G₀W₀ is off by a mean of 0.25 eV (2.6%) and at most 0.7 eV, which passes the limit of 5% that was set beforehand. Their deeper levels aren't checked.", "On 16 measured polarisabilities (of hydrides, halides, three metallocenes and OsO4), ωB97M-V is off by a mean of 0.31 Å³ (3.6%), which passes the limit of 6% that was set beforehand, as do its trends. It had no case like this one, so this counts as unchecked."], "doubts": ["Some of these results are doubtful; see the notes after them."], "vertical_ionisation_energy_eV": {"ωB97M-V": 9.11, "PBE0-D3(BJ)": 8.84, "r²SCAN-D4": 8.63, "B2GP-PLYP-D3(BJ)": 9.12, "CCSD(T)": 8.98}, "Hartree–Fock_orbitals_[binding_eV,kinetic_eV,electrons]": [[10.4, 39.1, 2, "moved to the ionisation energy"], [12.5, 40.1, 2], [15.9, 61.5, 2], [17.1, 85.0, 2], [17.9, 80.7, 6], [18.2, 81.1, 2], [18.4, 64.1, 2], [18.6, 77.1, 2], [19.7, 70.3, 2], [20.0, 54.9, 2], [20.9, 79.0, 2], [31.6, 51.7, 2], [42.3, 107.5, 4], [43.6, 103.8, 2], [57.2, 50.4, 4], [58.1, 50.6, 2], [97.9, 37.0, 2], [424.2, 601.9, 2], [715.7, 1013.4, 6]], "BEB_cross_section_Å²": {"10 eV": 0.129, "12 eV": 0.428, "15 eV": 0.991, "20 eV": 2.15, "30 eV": 4.94, "50 eV": 7.72, "70 eV": 8.78, "100 eV": 9.17, "200 eV": 8.11, "500 eV": 5.22, "1000 eV": 3.29}, "its_peak": {"eV": 101, "Å²": 9.17}, "BEB_rate_coefficient_for_Maxwellian_electrons_m³_per_s": {"kT = 2 eV": {"value": 2.1e-16, "with_the_methods'_highest_and_lowest_ionisation_energies": [2.1e-16, 2.8e-16]}, "kT = 3 eV": {"value": 1.5e-15, "with_the_methods'_highest_and_lowest_ionisation_energies": [1.5e-15, 1.8e-15]}, "kT = 5 eV": {"value": 9.1e-15, "with_the_methods'_highest_and_lowest_ionisation_energies": [9e-15, 1e-14]}, "kT = 10 eV": {"value": 5e-14, "with_the_methods'_highest_and_lowest_ionisation_energies": [5e-14, 5.3e-14]}}, "on_G₀W₀'s_levels": {"G₀W₀_levels_[binding_eV,kinetic_eV,electrons,make-up]": [[8.7, 36.4, 2, "69% W 5d, 28% W 6s"], [11.7, 44.3, 2, "77% N 2p"], [14.3, 70.3, 2, "46% F 2p, 41% N 2p"], [14.7, 88.9, 2, "98% F 2p"], [15.5, 79.9, 4, "92% F 2p"], [15.8, 86.4, 4, "94% F 2p"], [16.3, 76.0, 2, "83% F 2p"], [16.5, 66.0, 2, "62% F 2p"], [17.2, 66.2, 2, "53% F 2p, 24% N 2p"], [18.2, 78.8, 2, "77% F 2p"], [18.3, 44.3, 2, "46% N 2p, 22% F 2p"], [27.5, 52.6, 2, "63% N 2s, 28% H 1s"], [36.1, 109.2, 4, "93% F 2s"], [37.2, 104.7, 2, "84% F 2s"], [50.8, 50.8, 2, "100% W 5p", "DFT's"], [52.1, 50.0, 4, "96% W 5p", "DFT's"], [87.5, 37.4, 2, "98% W 5s", "DFT's"], [393.1, 601.4, 2, "100% N 1s", "DFT's"], [674.2, 1012.9, 6, "100% F 1s", "DFT's"]], "BEB_cross_section_Å²": {"10 eV": 0.221, "12 eV": 0.587, "15 eV": 1.28, "20 eV": 3.18, "30 eV": 6.43, "50 eV": 9.5, "70 eV": 10.6, "100 eV": 10.9, "200 eV": 9.49, "500 eV": 6.03, "1000 eV": 3.78}, "its_peak": {"eV": 95, "Å²": 10.9}, "BEB_rate_coefficient_for_Maxwellian_electrons_m³_per_s": {"kT = 2 eV": 3e-16, "kT = 3 eV": 2.1e-15, "kT = 5 eV": 1.2e-14, "kT = 10 eV": 6.6e-14}, "agreement": "Its first level, at 8.71 eV, is 3% below ωB97M-V's vertical ionisation energy without its spin–orbit shift. Its peak is 19% above that on Hartree–Fock's levels, and its rate at kT = 3 eV is 41% above theirs."}, "in_ωB97M-V": {"dipole_moment_D": 3.3, "mean_polarisability_Å³": 8.08}, "atoms_in_ωB97X-D3(BJ)_Å": "W 0.000 0.000 0.000; F 0.691 -1.459 0.877; F 1.328 -0.044 -1.309; F -0.808 1.469 -0.751; N -1.382 0.038 1.342; H -2.137 0.710 1.370; H -1.454 -0.617 2.109", "notes_on_the_results": {"doubts": ["In the reference determinant of B2GP-PLYP-D3(BJ), WF3(NH2)⁺ at the neutral's structure is a mixture of spins (⟨S²⟩ is 1.02, against 0.75 for a pure doublet), which makes B2GP-PLYP-D3(BJ) less sure."]}, "run_times": ["ωB97X-D3(BJ) relaxations of a neutral species, with its vibrations, and its single points in four functionals and with spin–orbit coupling, and its ions at that structure, its Hartree–Fock orbitals and its dipole in small fields, in PySCF (7 atoms): 660 s on 8 vCPUs (AMD EPYC).", "ωB97X-D3(BJ) single points of a neutral and its cation, with the neutral's Hartree–Fock orbitals and G0W0 levels, in PySCF (7 atoms): 28 s on 4 vCPUs (AMD EPYC)."]}